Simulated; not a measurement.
{"formula": "C34H22N2S6", "space_group": "P-1", "property": "band gap", "method": {"name": "HSE06, without phonons or spin–orbit coupling, but for the values that name the coupling", "program": "dft", "known_error": ""}, "notes": ["Coordinates of k are in the reciprocal axes of the conventional cell."], "values": {"band_gap_eV": 0.92, "gap_type": "indirect", "valence_top_at": "zone-boundary point k = (0.5, 0, 0.5)", "conduction_bottom_at": "Γ", "least_direct_gap_eV": 1.09, "least_direct_gap_at": "Γ", "band_gap_with_spin_orbit_eV": 0.92}, "structure": {"cell": {"a": 7.054, "b": 9.353, "c": 11.448, "alpha": 67.94, "beta": 74.75, "gamma": 77.1}, "sites": [["C", "2i", 0.0393, 0.4874, 0.3314], ["C", "2i", 0.0393, 0.9938, 0.3736], ["C", "2i", 0.0517, 0.0811, 0.7847], ["C", "2i", 0.0635, 0.5178, 0.4412], ["C", "2i", 0.0784, 0.9877, 0.2474], ["C", "2i", 0.1143, 0.6509, 0.011], ["C", "2i", 0.1272, 0.0684, 0.5351], ["C", "2i", 0.167, 0.0614, 0.409], ["C", "2i", 0.2117, 0.1424, 0.6963], ["C", "2i", 0.2101, 0.5095, 0.1063], ["C", "2i", 0.2484, 0.0475, 0.1591], ["C", "2i", 0.2535, 0.1378, 0.5696], ["C", "2i", 0.3309, 0.5986, 0.2478], ["C", "2i", 0.3344, 0.1222, 0.3182], ["C", "2i", 0.3724, 0.1116, 0.1937], ["C", "2i", 0.4189, 0.1988, 0.4766], ["C", "2i", 0.4583, 0.1908, 0.3553], ["H", "2i", 0.0447, 0.3258, 0.9524], ["H", "2i", 0.0212, 0.086, 0.8813], ["H", "2i", 0.1354, 0.6297, 0.9206], ["H", "2i", 0.1411, 0.4066, 0.129], ["H", "2i", 0.1818, 0.754, 0.9912], ["H", "2i", 0.2803, 0.0407, 0.063], ["H", "2i", 0.3092, 0.1952, 0.7226], ["H", "2i", 0.368, 0.4839, 0.0695], ["H", "2i", 0.4121, 0.7645, 0.7143], ["H", "2i", 0.5017, 0.157, 0.1248], ["H", "2i", 0.5166, 0.2501, 0.5039], ["N", "2i", 0.1933, 0.5321, 0.2285], ["S", "2i", 0.1473, 0.5887, 0.6728], ["S", "2i", 0.2762, 0.6033, 0.4046], ["S", "2i", 0.4721, 0.3353, 0.8572]], "relaxed_in": "r²SCAN+rVV10", "starting_structure": "a measured one from the Crystallography Open Database"}, "ground_state": {"method": "r²SCAN+rVV10", "program": "dft", "energy_above_hull_meV_per_atom": 147, "band_gap_eV": 0.54, "magnetic_order": "none"}, "notes_on_the_results": {"notes": ["Spin–orbit coupling doesn't change the gap in r²SCAN on this structure, and so is taken not to change HSE06's.", "The remaining notes are on the crystal's structure and ground state.", "Its volume ends 5% smaller than in the measured structure from which it began. The calculation leaves out thermal and zero-point expansion."]}, "run_times": {"this_property": ["HSE06 single point with band energies (64 atoms, 18 k-points, bands at 6 k-points): 63 s on 32 vCPUs (Intel Xeon).", "r²SCAN single point, 2 runs (64 atoms): 6 s (18 k-points) and 13 s (60 k-points) on 16 vCPUs (AMD EPYC).", "r²SCAN single point with band energies, 2 runs (64 atoms, 45 k-points): 23 s (bands at 101 k-points) and 31 s (bands at 30 k-points) on 16 vCPUs.", "r²SCAN+SOC single point with band energies (64 atoms, 24 k-points, with a search for the band edges over many further k-points): 20 s on 16 vCPUs (AMD EPYC).", "Together these used 58 vCPU-minutes.", "Of these, the runs added for a study of the band edges with spin–orbit coupling (methods run: r²SCAN, r²SCAN+SOC) used 25 vCPU-minutes.", "A calculation may also rest on runs that weren't added for it."]}}